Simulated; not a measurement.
{"formula": "Ca2In3Ga", "space_group": "P3m1", "property": "relaxed structure and formation energy", "method": {"name": "r²SCAN", "program": "dft", "known_error": "On alloys and other crystals with few anions or none in our tests, it missed measured formation enthalpies by 0.05 eV per atom and volumes by 1.5% on average. Its competing phases and elements may have used any of our builds. Put on one zero, their energies agreed within 0.13 meV per atom in nine of ten, but about one magnetic run in fifty ended in another state."}, "notes": ["A learned potential took the relaxation's first steps, and DFT finished it. No distortion of lower symmetry was looked for, except any that an order of spins or orbitals brings, so the crystal may be unstable against one.", "The hull is built from a list of measured and predicted phases of these elements, in the same method. Most of those were relaxed by a learned potential and then loosely by DFT, which in a few left the potential's cell as it was.", "The states at the Fermi level are averaged over about 0.1 eV.", "A label such as Ca1 counts that element's sites, in the structure's order.", "The formation energy is relative to fcc Ca, tetragonal In and α-Ga.", "Our list of phases has no other structure of this formula, so none was compared."], "values": {"formation_energy_eV_per_atom": -0.575, "energy_above_hull_meV_per_atom": 21, "cohesive_energy_eV_per_atom": 2.94, "band_gap_eV": 0.0, "states_at_fermi_level_per_eV_per_atom": 0.13, "unenhanced_sommerfeld_coefficient_mJ_per_K2_per_mol_of_atoms": 0.29, "density_g_per_cm3": 5.35, "volume_Å3_per_atom": 25.58, "magnetic_order": "none", "dimensions_of_bonding": 3, "is_polar": true, "nearest_neighbours_Å": {"In–Ga": 2.87, "In–In": 2.88, "Ca–Ga": 3.11, "Ca–In": 3.18}, "neighbours": {"Ca1": "9 In (3 at 3.18, 3 at 3.21 and 3 at 3.64 Å), 3 Ga at 3.63 Å and 2 Ca at 3.76 and 3.93 Å", "Ca2": "3 Ga at 3.11 Å, 9 In (3 at 3.19, 3 at 3.51 and 3 at 3.65 Å) and 2 Ca at 3.76 and 3.93 Å", "In1": "3 Ga at 2.87 Å, 1 In at 3.17 Å and 6 Ca (3 at 3.21 and 3 at 3.51 Å)", "In2": "4 In (3 at 2.88 and 1 at 3.17 Å) and 6 Ca (3 at 3.18 and 3 at 3.65 Å)", "In3": "3 In at 2.88 Å, 1 Ga at 2.99 Å and 6 Ca (3 at 3.19 and 3 at 3.64 Å)", "Ga": "4 In (3 at 2.87 and 1 at 2.99 Å) and 6 Ca (3 at 3.11 and 3 at 3.63 Å)"}, "lowest_mixture_of_other_formulas": [{"formula": "CaIn2", "space_group": "P6_3/mmc", "share_of_atoms": 0.75, "formation_energy_eV_per_atom": -0.594, "structure_is_from": "the Materials Project"}, {"formula": "CaGa2", "space_group": "P6_3/mmc", "share_of_atoms": 0.25, "formation_energy_eV_per_atom": -0.601, "structure_is_from": "the Materials Project"}], "energy_above_that_mixture_meV_per_atom": 21}, "structure": {"cell": {"a": 4.801, "c": 7.687}, "sites": [["Ca", "1a", 0, 0, 0], ["Ca", "1a", 0, 0, 0.4888], ["In", "1b", "1/3", "2/3", 0.2097], ["In", "1b", "1/3", "2/3", 0.7975], ["In", "1c", "2/3", "1/3", 0.6937], ["Ga", "1c", "2/3", "1/3", 0.3048]], "relaxed_in": "r²SCAN", "before_relaxation": {"source": "a calculated one from the Open Quantum Materials Database", "space_group": "P3m1", "cell": {"a": 4.863, "c": 7.688}, "sites": [["Ca", "1a", 0, 0, 0], ["Ca", "1a", 0, 0, 0.489], ["In", "1b", "1/3", "2/3", 0.2095], ["In", "1b", "1/3", "2/3", 0.7951], ["In", "1c", "2/3", "1/3", 0.6949], ["Ga", "1c", "2/3", "1/3", 0.2992]]}}, "notes_on_the_results": {"notes": ["No moments survive from a start with parallel spins.", "Its electrons could fill whole bands, but these overlap the next by at least 1.01 eV."]}, "run_times": {"relaxation_and_ground_state": ["The learned potential PET-MAD, first guess at the structure, which DFT may not use (6 atoms): 12 s on 4 vCPUs (AMD EPYC).", "r²SCAN single point, 4 runs (6 atoms): from 8 s (288 k-points, light settings) to 14 s (700 k-points) on 4 vCPUs (AMD EPYC), summing to 45 s.", "r²SCAN relaxation (6 atoms, 288 k-points, 5 steps): 22 s on 4 vCPUs (AMD EPYC).", "r²SCAN single point with band energies (6 atoms, 320 k-points, bands at 190 k-points): 21 s on 4 vCPUs (AMD EPYC).", "Together these used 6.7 vCPU-minutes."]}}